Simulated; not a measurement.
{"formula": "MgSnO3", "space_group": "R3c", "property": "point defect", "of": {"defect": "Mg vacancy"}, "method": {"name": "HSE06 supercell at one k-point, with the atoms held where r²SCAN left them after a search in PBEsol, and corrected for its size", "program": "VASP 6.6.1, with our DFT code for the band gap and the permittivities, and pydefect 0.10.1 for the correction", "known_error": "This sort of defect wasn't checked systematically, but donors' levels deeper than 0.1 eV were 0.3 eV from measured ones on average, and anion vacancies' 0.5 eV; it binds localised holes less deeply than our study in r²SCAN, by up to 2 eV in the widest gaps."}, "notes": ["Charges from +4 to −2 were calculated, in a supercell of 80 atoms whose images lie 10.5 Å apart. There, at one mean-value k-point, away from Γ, VASP relaxed 39 defect structures with PBEsol, and then, with r²SCAN, the best at each charge that the defect held. A relaxation stops, often at its first step in the second functional, once it is predicted to gain under 4 meV more in the first or 8 meV in the second, and that gain is counted. One that runs out of steps may have up to 50 meV left. The size correction (after Kumagai and Oba) uses a static permittivity of 9.7 to 12.4 by axis.", "Only the nearest neighbours are listed, so longer bonds may be left out.", "The remaining notes are on the crystal's structure and ground state.", "The gap in r²SCAN is typically 20 to 30% too narrow, by our tests."], "caution": "Some of these results are doubtful; see the notes after them.", "values": {"host_band_gap_eV": 4.14, "stable_charges": [4, 3, 2, 0, -1, -2], "further_charges_may_be_stable": true, "transition_levels": [{"charges": "+4/+3", "above_valence_band_eV": 0.13, "below_conduction_band_eV": 4.01}, {"charges": "+3/+2", "above_valence_band_eV": 0.54, "below_conduction_band_eV": 3.61}, {"charges": "+2/0", "above_valence_band_eV": 1.08, "below_conduction_band_eV": 3.07}, {"charges": "0/-1", "above_valence_band_eV": 1.55, "below_conduction_band_eV": 2.6}, {"charges": "-1/-2", "above_valence_band_eV": 1.64, "below_conduction_band_eV": 2.5}]}, "structure": {"cell": {"a": 5.238, "c": 14.04}, "sites": [["Mg", "6a", 0, 0, 0], ["Sn", "6a", 0, 0, 0.2091], ["O", "18b", 0.0355, 0.3635, 0.2741]], "relaxed_in": "r²SCAN", "starting_structure": "a calculated one from the Alexandria database"}, "ground_state": {"method": "r²SCAN", "program": "our DFT code", "energy_above_hull_meV_per_atom": 6, "magnetic_order": "none"}, "notes_on_the_results": {"notes": ["VASP then ran HSE06 on seven of the defect's structures and on the perfect cell, with the atoms held. Those are the states that were stable in r²SCAN or might become so. The valence-band top is the perfect cell's highest level, moved by r²SCAN's step from its k-point to the true top, and the gap of 4.1 eV is HSE06's by our DFT code. These values leave out spin–orbit coupling, which hardly changes the ground state's gap.", "A hybrid can put a charge's structures and spins in another order than r²SCAN does, and tends to favour bonds between anions. So any other one that r²SCAN had relaxed was to be repeated too, if by r²SCAN's differences of energy it would come within 0.2 eV of being stable in HSE06, within 0.5 eV at a charge that HSE06 hadn't yet run, or within 0.8 eV where it has more such bonds than r²SCAN's choice. That added four runs, at a charge of +4, +2 and 0. By those, the charge of 0 comes out stable too. For the charge of +2, a state with one more such bond and no unpaired electron lies 0.05 eV below the first one that HSE06 ran, and takes its place. r²SCAN had put it 0.14 eV above its own choice.", "As the Fermi level rises through the gap, the defect's charge goes from +4 to +3, then +2, then 0, then −1, then −2. (+4/+3) lies 0.13 eV above the valence-band top and 4.01 eV below the conduction-band bottom. (+3/+2) lies 0.54 eV above the valence-band top and 3.61 eV below the conduction-band bottom. (+2/0) lies 1.08 eV above the valence-band top and 3.07 eV below the conduction-band bottom. It takes more than one electron at once, but there the charge +1 lies 0.03 eV higher, so near that a negative U isn't shown. (0/−1) lies 1.55 eV above the valence-band top and 2.60 eV below the conduction-band bottom. (−1/−2) lies 1.64 eV above the valence-band top and 2.50 eV below the conduction-band bottom.", "Counting from the valence-band top, the study from r²SCAN's energies, in the same gap, has (+3/+2) at 0.58 eV; (+2/−1) unsettled at 1.10 eV; (−1/−2) at 2.11 eV. That study's energy at a charge of −1 isn't plain r²SCAN's, whose self-interaction tends to spread a carrier. The trapped hole's energy is taken from its orbital, as calculated in the same structure without that carrier. Not all of that study's levels are settled.", "At a charge of −2, its 6 nearest O (at first 2.04 to 2.18 Å away) move about 0.15 Å outwards. At a charge of −1, with one unpaired electron and 72% of the atoms' spin on one O, its 6 nearest O (at first 2.04 to 2.18 Å away) move about 0.15 Å outwards. At a charge of 0, its 6 nearest O (at first 2.04 to 2.18 Å away) move by up to 0.2 Å outwards and 0.4 Å inwards, and two O have formed a bond of 1.50 Å. At a charge of +2, one O atom nearby moves 2.0 Å, into the empty site, and then has 2 O at 1.45 to 1.55 Å. At a charge of +3, with one unpaired electron and 70% of the atoms' spin on two O, one O atom nearby moves 2.0 Å, into the empty site, and then has 2 O at 1.35 to 1.45 Å. At a charge of +4, one O atom nearby moves 2.1 Å, into the empty site, and then has 2 O at 1.41 to 1.48 Å, while one other O atom moves 1.3 Å, and 4 atoms have between them formed 3 O–O bonds of 1.41 to 1.50 Å.", "At a charge of +3, HSE06 leaves a force of 2.0 eV/Å, net of any in the perfect cell, on an atom, so that state might gain up to some tenths of an eV by relaxing. With self-interaction taken out, the study in r²SCAN traps a hole 2.11 eV from the valence-band top, at a charge of −1. Methods can differ by half an eV or more on such a carrier, even on one structure.", "At a charge of 0 or above, the vacancy's holes can bond the anions around it in many ways. So further starting structures brought those anions together, or moved one towards the empty site. The most promising new structures, if any, were also relaxed in r²SCAN, and count where it finds them clearly lower. A still lower one isn't ruled out. That near the valence-band top, and at so high a charge, (+4/+3) may not lie in the gap at all, given the error of the correction for the cell's size.", "The charge −1 is stable by only 0.04 eV, which is within this method's error, so it may not be stable at all. In the study in r²SCAN, the last hole at a charge of +4 and +3 is bound hardly more deeply, if at all, than one that traps itself in the perfect crystal, which gains 0.67 eV with its self-interaction avoided. So it may belong or pass to the host, and those charges may not be stable. HSE06 often makes so wide a gap too narrow, by a few tenths of an eV or, in the widest, by over 2 eV, so levels may lie further from one edge or both than is given, and one just inside the true gap may be missed."]}, "run_times": {"this_property": ["Our DFT code, r²SCAN single point (10 atoms, 108 k-points): 7 s on 4 vCPUs (AMD EPYC).", "Our DFT code, HSE06 single point with band energies (10 atoms, 4×4×4 k-mesh, bands at 2 k-points): 19 s on 16 vCPUs (AMD EPYC).", "Our DFT code, r²SCAN single point with band energies (10 atoms, 196 k-points, bands at 4 k-points): 9 s on 4 vCPUs (AMD EPYC).", "Our DFT code, r²SCAN DFPT Γ-point phonons, permittivity and Born charges with their ground state (10 atoms, 108 k-points, further k-points of its own for the field's response): 22 s on 16 vCPUs (AMD EPYC).", "pydefect, finite-size charge corrections, 54 runs: 2 to 6 s each on 4 vCPUs, summing to 2.5 min.", "Its runs, timed or not, include those on the perfect crystal, and the semilocal search for the defect's structures."]}}